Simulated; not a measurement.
{"formula": "ScRh4Sn6", "space_group": "I-42m", "property": "optical response and colour of a metal", "method": {"name": "r²SCAN", "program": "dft", "known_error": "In our tests on 21 metals, its reflectance near 633 nm missed the measured one by 4 percentage points in the median, but by 19 to 28 in copper, TiN and AuAl₂, and in an earlier test by 38 in VN."}, "notes": ["The spectrum is that of independent particles, without local fields or spin–orbit coupling. The free electrons' damping isn't calculated, but taken as 0.1 eV. The transitions between bands are smeared by 0.1 eV, and their lifetimes, which would smooth peaks and dips, are left out.", "A reflectance is a flat surface's at normal incidence, and the colour is that of its mirror reflection in daylight. They and ε are means over polarisations. The film is free-standing and has that mean ε, and the sunlight is AM1.5G. The sphere is far smaller than the wavelength, and a value for a range is a mean over photon energy.", "The lowest plasmon is taken as the first energy at which ε₁ rises through zero with an ε₂ under 2, or under 5 if that zero is sharp. The strongest peak of energy loss can lie far higher. Over 8 eV ε₁ often grazes zero, so the plasmon can be many eV wide, and another zero could have counted. Its energy hasn't been tested against measurement."], "values": {"unscreened_plasma_energy_of_free_electrons_eV": 2.91, "polarisation_of_plasmon_and_onset": "none, as they are those of the mean ε", "lowest_plasmon_eV": 14.44, "interband_onset_eV": null, "reflectance_percent": {"450 nm": 50, "550 nm": 51, "633 nm": 47, "650 nm": 46}, "permittivity_at_633_nm": {"ε1": 14, "ε2": 18}, "interband_ε2": {"0.5 eV": 40, "0.75 eV": 29, "1 eV": 15, "1.25 eV": 15, "1.5 eV": 13, "2 eV": 19, "3 eV": 17, "5 eV": 9.8}, "colour_CIELAB": {"L*": 76, "a*": -3, "b*": 0, "C*": 3}, "sunlight_absorbed_by_an_opaque_piece_percent": 51, "daylight_through_a_10_nm_film_percent": 21, "width_of_hyperbolic_range_eV": 0.0, "absorption_of_a_small_sphere_in_water_um2_per_um3": {"400 to 700 nm": 11, "700 to 1350 nm": 5.5}, "mean_interband_ε2_from_800_to_2500_nm": 21}, "structure": {"cell": {"a": 6.887, "c": 9.63}, "sites": [["Sc", "2a", 0, 0, 0], ["Rh", "8i", 0.1882, 0.1882, 0.4267], ["Sn", "4c", 0, 0.5, 0], ["Sn", "8i", 0.1582, 0.1582, 0.7091]], "relaxed_in": "r²SCAN", "starting_structure": "a calculated one from the Alexandria database"}, "ground_state": {"method": "r²SCAN", "program": "dft", "energy_above_hull_meV_per_atom": 50, "magnetic_order": "none"}, "notes_on_the_results": {"notes": ["The free electrons' plasma energy is 2.91 eV (2.9 across c and 3.0 along c). The mean ε₁ first rises through zero at 0.93 eV, but with an ε₂ of 17 that is too damped to count as a plasmon. The lowest zero that is sharp, or has little loss, is the plasmon at 14.44 eV.", "Up to 8 eV, the mean ε₂ of the transitions between bands has a local peak of 22 at 2.3 eV. It is already over 1 at 0.3 eV, the lowest energy that is looked at, so no onset is given. A clear window, in which it stays under 1 just above the plasmon, is looked for only where the plasmon lies under 5 eV.", "At 633 nm, depending on the polarisation, it reflects 49% across c and 42% along c, a contrast of 7 points.", "The absorption of a small sphere of it in water has no strong, clear peak between 0.5 and 5 eV, but rises to 55 μm² per μm³ by 5 eV. The sphere's plasmon needs ε₁ near −3.5 and a small ε₂.", "From 4.25 eV to 4.51 eV, ε₁ is negative for one polarisation and positive for another, and that is the widest of several such stretches. But to count as hyperbolic it has to be larger in size than ε₂ in both, and no such range is 0.05 eV wide. Within that stretch it comes nearest at 4.36 eV, where ε is −0.82 + 11i across c and 0.61 + 12i along c."]}, "run_times": {"this_property": ["r²SCAN single point with independent-particle optics (11 atoms, 7×7×7 k-mesh, 174 bands, k·p interpolation between the k-points): 2.8 min on 4 vCPUs (AMD EPYC)."]}}